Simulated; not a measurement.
{"formula": "Ta5Si3", "space_group": "I4/mcm", "property": "core-level shift in X-ray photoemission", "of": {"line": "Ta 4f", "reference": "tantalum, in space group 229"}, "method": {"name": "r²SCAN without spin–orbit coupling, with a core electron lifted to the Fermi level on one atom in a supercell of 48 atoms, and the valence electrons relaxed (ΔSCF). Our own script subtracts the reference crystal's result", "program": "VASP 6.6.1", "known_error": "In our tests on 43 lines of metals it missed the measured shifts by 0.3 eV on average, and Pd's and Pt's in intermetallics were about 0.6 too high."}, "notes": ["The sites of Ta are numbered as the structure lists them, and a value without a site is the mean over its atoms.", "A positive shift is a higher binding energy than the reference's. The initial-state part is from the level's depth in the ground state, and the screening part is positive where the hole is screened less well than in the reference. Satellites, vibrations and surfaces are left out.", "The level's depth is from the crystal's own cell, and the screening part from two runs of the supercell with the same settings, with the hole and without. There the hole's atom is a species of its own, and the others may have softer PAW files.", "The reference was calculated at its measured structure.", "The remaining notes are on the crystal's structure and ground state.", "A real form can lie above another if it is made at high pressure or temperature. DFT can also misrank two forms, as r²SCAN puts rutile above anatase, and hcp Co above bcc."], "caution": "The crystal's structure or ground state is in some doubt; see the notes after the results.", "values": {"binding_energy_from_the_fermi_level_eV": 22.34, "binding_energy_shift_eV": 0.74, "initial_state_part_eV": 0.63, "screening_part_eV": 0.11, "binding_energy_from_the_fermi_level_by_site_eV": {"Ta1": 22.01, "Ta2": 22.42}, "binding_energy_shift_by_site_eV": {"Ta1": 0.41, "Ta2": 0.82}, "initial_state_part_by_site_eV": {"Ta1": 0.21, "Ta2": 0.74}, "screening_part_by_site_eV": {"Ta1": 0.2, "Ta2": 0.08}, "counted_from": "the Fermi level", "reference_counted_from": "the Fermi level"}, "structure": {"cell": {"a": 9.957, "c": 5.094}, "sites": [["Ta", "4b", 0, 0.5, 0.25], ["Ta", "16k", 0.0751, 0.2198, 0], ["Si", "4a", 0, 0, 0.25], ["Si", "8h", 0.1653, 0.6653, 0]], "relaxed_in": "r²SCAN", "starting_structure": "a measured one from the Crystallography Open Database"}, "ground_state": {"method": "r²SCAN", "program": "our DFT code", "energy_above_hull_meV_per_atom": 53, "magnetic_order": "none"}, "notes_on_the_results": {"notes": ["The remaining notes are on the crystal's structure and ground state.", "The crystal lies 53 meV per atom above another structure of this formula, a measured one (COD 1528331) in space group I4/mcm too but with its atoms arranged differently.", "Spin–orbit coupling takes the ground state's density of states at the Fermi level from 0.42 to 0.33 per eV per atom."]}, "run_times": {"this_property": ["VASP, r²SCAN ground state with its core levels, 2 runs: 19 s (1 atom, 23×23×23 k-mesh) and 1.8 min (16 atoms, 360 k-points) on 16 vCPUs.", "VASP, r²SCAN ΔSCF core-level binding energy from a ground state and a core-hole run, 3 runs: from 5.0 min (27 atoms, 4×4×4 k-mesh) to 12 min (48 atoms, 32 k-points) on 16 vCPUs (Intel Xeon), summing to 24 min.", "Together these used 7.0 vCPU-hours.", "Its runs, timed or not, include those on its reference."]}}